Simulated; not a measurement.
{"formula": "C28H18N4O8Zn2", "space_group": "P-1", "property": "refractive index and optical absorption", "method": {"name": "r²SCAN+rVV10 by independent particles, moved to HSE06's gap, without excitons, local fields, phonons or spin–orbit coupling", "program": "dft", "known_error": "In our tests on 54 crystals with direct gaps over 1.2 eV, it missed the refractive index measured below the gap by 3% on average, while Abbe numbers were about a quarter too high, and absorption near the edge was often only half the measured."}, "notes": ["Local fields, which are strong in a molecule or a molecular ion, would lower the index most along its bonds, and can halve the birefringence, though they hardly changed a carbonate's.", "Coordinates of k are in the reciprocal axes of the conventional cell.", "The remaining notes are on the crystal's structure and ground state.", "The gap in r²SCAN+rVV10 is typically 20 to 30% too narrow, by our tests."], "caution": "The crystal's structure or ground state is in some doubt; see the notes after the results.", "structure": {"cell": {"a": 6.819, "b": 7.953, "c": 11.539, "alpha": 100.33, "beta": 96.25, "gamma": 97.45}, "sites": [["N", "2i", 0.1418, 0.394, 0.3458], ["N", "2i", 0.1293, 0.5855, 0.7683], ["H", "2i", 0.0732, 0.641, 0.3168], ["H", "2i", 0.0958, 0.1163, 0.33], ["H", "2i", 0.0717, 0.7348, 0.0709], ["H", "2i", 0.1356, 0.9965, 0.4838], ["H", "2i", 0.204, 0.6407, 0.5383], ["H", "2i", 0.244, 0.8571, 0.8132], ["H", "2i", 0.2852, 0.8494, 0.3144], ["H", "2i", 0.3345, -0.0061, 0.1056], ["H", "2i", 0.479, 0.2642, 0.3242], ["Zn", "2i", 0.342, 0.4881, 0.853], ["C", "2i", 0.0336, 0.5026, 0.2994], ["C", "2i", 0.0414, 0.2276, 0.3054], ["C", "2i", 0.0413, 0.8518, 0.0413], ["C", "2i", 0.1269, 0.7574, 0.7646], ["C", "2i", 0.1467, 0.144, 0.0187], ["C", "2i", 0.1876, -0.0045, 0.0597], ["C", "2i", 0.3008, 0.3009, 0.0432], ["C", "2i", 0.2953, 0.998, 0.4908], ["C", "2i", 0.324, 0.4463, 0.4243], ["C", "2i", 0.3342, 0.5799, 0.5217], ["C", "2i", 0.3262, 0.1899, 0.6911], ["C", "2i", 0.3784, 0.9151, 0.3961], ["C", "2i", 0.416, 0.0848, 0.5951], ["C", "2i", 0.4885, 0.3656, 0.4019], ["O", "2i", 0.1429, 0.1718, 0.6907], ["O", "2i", 0.2643, 0.4319, 1.0012], ["O", "2i", 0.4614, 0.2976, 0.1084], ["O", "2i", 0.4536, 0.301, 0.7674]], "relaxed_in": "r²SCAN+rVV10", "starting_structure": "a measured one from the Crystallography Open Database"}, "values": {"refractive_index_at_long_wavelengths": 1.79, "electronic_permittivity": 3.2, "refractive_index_at_589_nm": 1.84, "refractive_index_at_589_nm_by_polarisation": {"at 23° from c": 1.68, "at 23° from b": 1.83, "at 36° from a": 1.99}, "birefringence_at_long_wavelengths": 0.289, "birefringence_at_589_nm": 0.32, "abbe_number": 21, "onset_of_direct_absorption_at_1_per_μm_eV": 4.04, "onset_above_band_gap_eV": 0.01, "onset_of_direct_absorption_at_10_per_μm_eV": 4.53, "direct_absorption_at_589_nm_per_μm": 0, "efficiency_of_an_ideal_solar_cell_0.5_μm_thick_by_direct_absorption_percent": 0.0}, "ground_state": {"method": "r²SCAN+rVV10", "program": "dft", "energy_above_hull_meV_per_atom": 201, "magnetic_order": "none"}, "notes_on_the_results": {"notes": ["Every transition is moved up by 0.79 eV, which makes the least direct gap 4.03 eV, as in HSE06. That is also its band gap.", "The transition across r²SCAN+rVV10's least direct gap, at the zone-boundary point k = (0.5, 0, −0.5), is weak: its Kane energy 2|p|²/m is 0.09 eV, as a mean over polarisations. The first transition at that point whose mean Kane energy is 1 eV or more lies 0.89 eV higher.", "Some polarisation reaches 1 per μm at 4.03 eV, and at 4.47 eV all of them do, a spread of 0.44 eV. The first polarisation lies at 44° from a and the last at 25° from a, 57° apart.", "Up to 11 eV, the mean ε₂, smoothed, has 5 peaks, of which the lowest in energy and the most prominent are 4.0 at 5.1 eV, 3.8 at 6.2 eV, 1.8 at 7.7 eV and 1.5 at 8.7 eV.", "The onsets share the error of HSE06's gap. In our tests on crystals other than halides to which it gave 4 to 6 eV, HSE06 missed 14 measured band gaps by 0.4 eV on average, nearly always too narrow, and 28 edges of absorption by as much, either way.", "The remaining notes are on the crystal's structure and ground state.", "Its volume ends 5% smaller than in the measured structure from which it began."]}, "run_times": {"this_property": ["HSE06 single point with band energies (60 atoms, 12 k-points, bands at 7 k-points): 44 s on 32 vCPUs (AMD EPYC).", "r²SCAN+rVV10 single point with independent-particle optics, 2 runs (60 atoms, 36 k-points): 49 s (1 k-point for the optics, 85 empty bands) and 13 min (146 empty bands) on 16 vCPUs (AMD EPYC).", "Together these used 4.0 vCPU-hours."]}}